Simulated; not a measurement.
{"formula": "WB2", "space_group": "P6_3/mmc", "property": "surface energy and work function", "of": {"face": "(1 0 -1 1)", "termination": "B, with B at 0.40 Å and W at 0.70 Å beneath it as cut"}, "method": {"name": "r²SCAN on a slab", "program": "dft", "known_error": "In our r²SCAN tests, work functions were 0.2 eV too low on average and up to 0.7 (37 faces of 16 crystals), and five elements' mean surface energies within 21% of measurement; compounds' are untested."}, "notes": ["The surface stress is rough: in our test on one face of a metal, it went from 0.8 to 1.9 N/m with the mesh and the thickness.", "The cut breaks 25.2 W–B (2.34 Å), 16.8 W–W (2.92 Å) and 12.6 B–B (1.80 Å) bonds per nm², for the two new faces together.", "The slab is bare and stoichiometric. A learned potential (PET-OMat) chose its cut and starting positions, from which r²SCAN relaxed it. A reconstruction may have been missed, and no other thickness was tried.", "The values leave out spin–orbit coupling.", "The remaining notes are on the crystal's structure and ground state.", "A crystal with this formula and space group has been made, but this one began from another, predicted structure, and needn't have the same arrangement of atoms."], "caution": "Some of these results are doubtful; see the notes after them.", "structure": {"cell": {"a": 2.924, "c": 7.721}, "sites": [["W", "2c", "1/3", "2/3", 0.25], ["B", "4f", "1/3", "2/3", 0.5406]], "relaxed_in": "r²SCAN", "starting_structure": "a calculated one from the Open Quantum Materials Database", "slab": {"atoms": 30, "thickness_A": 12.0, "surface_cell": {"a": 2.92, "b": 8.26, "gamma": 79.8}}}, "values": {"surface_energy_J_per_m2": 3.5, "work_function_eV": 4.72, "tensile_surface_stress_averaged_over_directions_N_per_m": 3.9, "outer_atoms_move_out_from_slab_middle_A": {"B": -0.91}}, "ground_state": {"method": "r²SCAN", "program": "dft", "energy_above_hull_meV_per_atom": 0, "magnetic_order": "none"}, "notes_on_the_results": {"notes": ["Relaxing forms new B–B bonds of 1.76 Å in place of severed ones.", "It moves B atoms by up to 1.7 Å, so the values are of a face that has rearranged, and may no longer end as it was cut.", "The remaining notes are on the crystal's structure and ground state.", "Another structure of this formula, a measured one (COD 1510852) in space group P6_3/mmc too but with its atoms arranged differently, lies 34 meV per atom above the crystal."]}, "run_times": {"this_property": ["The learned potential PET-OMat, first guess at the structure, which DFT may not use (6 atoms): 8 s on 4 vCPUs (AMD EPYC).", "The learned potential PET-OMat, screening and relaxations of candidate slabs, 3 runs (at most 112 atoms): from 27 s (1 face) to 3.2 min (14 faces) on 16 vCPUs, summing to 6.7 min.", "r²SCAN relaxation in a fixed cell, 3 runs (cell with vacuum): from 10 s (12 atoms, 169 k-points, 5 steps) to 41 s (30 atoms, 65 k-points, 7 steps) on 16 vCPUs (Intel Xeon), summing to 71 s.", "r²SCAN single point, 2 runs (30 atoms, 133 k-points, cell with vacuum): 27 to 34 s each on 16 vCPUs (Intel Xeon).", "r²SCAN single point, 4 runs: from 10 s (6 atoms, 3,249 k-points) to 77 s (6 atoms, 3,591 k-points) on 4 vCPUs (Intel Xeon), summing to 2.4 min.", "Together these used 2.5 vCPU-hours.", "These runs were for 3 cuts of its faces together."]}}